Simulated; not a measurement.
{"formula": "TiO2", "space_group": "P4_2/mnm", "property": "the elastic constants, and the bulk, shear and Young's moduli", "method": {"name": "small strains, starting from the crystal as relaxed in r²SCAN+D4", "program": "our DFT code", "run_in": "r²SCAN+D4", "as_run": ["Our DFT code strained the relaxed crystal, in r²SCAN+D4."], "in_general": "The cell is strained slightly along each independent direction, its atoms are relaxed, and the elastic constants are read from the stresses, in the ground state's own method and magnetic order. The moduli are Hill's means for a dense polycrystal at 0 K. They say how a perfect crystal gives at first, and nothing of when it yields or breaks. Our DFT code, VASP or ABINIT gives the forces and stresses, and our own scripts fit the constants to them. Outside our DFT code they also relax the atoms, and they correct VASP's stress for its cutoff."}, "notes": ["Our DFT code strained the relaxed crystal, in r²SCAN+D4."], "structure": {"cell": {"a": 4.584, "c": 2.95}, "sites": [["Ti", "2a", 0, 0, 0], ["O", "4f", 0.3044, 0.3044, 0]], "relaxed_in": "r²SCAN+D4", "starting_structure": "a measured one from the Crystallography Open Database"}, "values": {"bulk_modulus_in_GPa": 238, "shear_modulus_in_GPa": 121, "Young's_modulus_in_GPa": 309}, "notes_on_the_results": {"notes": ["Elastic constants in GPa (atoms relaxed under strains of about 1%, x along a and y in the plane of a and b): C₁₁ = 294, C₁₂ = 204, C₁₃ = 167, C₃₃ = 522, C₄₄ = 130, C₆₆ = 242.", "A polycrystal, by Hill's mean: bulk modulus 238 GPa, shear modulus 121 GPa, Young's modulus 309 GPa, Poisson's ratio 0.28.", "A scan of these strained cells with the program dftd4 found no sharp step in D4."]}, "run_times": {"this_calculation": ["Our DFT code, r²SCAN+D4 relaxation in a fixed cell for the elastic constants, 5 runs (6 atoms, 300 k-points): from 5 s (1 step) to 16 s (4 steps) on 4 vCPUs, summing to 55 s.", "dftd4, D4 dispersion coefficients under strain (6 atoms): 2 s on 4 vCPUs (Intel Xeon).", "Together these used 3.8 vCPU-minutes."]}}